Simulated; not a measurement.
{"formula": "InGa2N3", "space_group": "Cmc2_1", "property": "Bader charges", "method": {"name": "r²SCAN, with Bader's analysis of the density", "program": "our DFT code", "known_error": "In our tests on over 100 crystals, our DFT code's and VASP's mean charges of an element differed by 0.01 e in the median, and by about 0.3 e at most, in perchlorates, where our DFT code's match a calculation with all the electrons."}, "notes": ["A Bader charge is not an oxidation state: in a salt it's usually smaller, and in an alloy it also counts how the atoms share the space.", "Our own script averages the atoms' charges, and gives any maximum of the density on a bond between two like atoms of a non-metal or metalloid to those atoms.", "The remaining notes are on the crystal's structure and ground state.", "The gap in r²SCAN is typically 20 to 30% too narrow, by our tests."], "values": {"mean_charges_e": {"In": 1.57, "Ga": 1.65, "N": -1.62}, "mean_basin_volumes_Å3": {"In": 14.5, "Ga": 9.4, "N": 14.1}}, "structure": {"cell": {"a": 9.919, "b": 5.72, "c": 5.335}, "sites": [["In", "4a", 0, 0.1751, 0], ["Ga", "8b", 0.1705, 0.3366, 0.4968], ["N", "4a", 0, 0.1926, 0.5935], ["N", "8b", 0.1804, 0.3467, 0.1304]], "relaxed_in": "r²SCAN", "starting_structure": "a calculated one from the Materials Project"}, "ground_state": {"method": "r²SCAN", "program": "our DFT code", "energy_above_hull_meV_per_atom": 12, "magnetic_order": "none"}, "run_times": {"this_property": ["Our DFT code, r²SCAN single point with Bader charges (12 atoms, 256 k-points): 25 s on 4 vCPUs (AMD EPYC)."]}}